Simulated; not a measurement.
{"formula": "Nb6Cr5Al", "space_group": "Immm", "property": "plasma frequency and Fermi velocity", "method": {"name": "r²SCAN", "program": "The DFT code and BoltzTraP2 26.3.1", "known_error": "In our tests on 28 metals, its plasma frequencies missed the measured ones by 13% in the median and were mostly too high, most of all in the magnets Fe and FeSn, at 1.7 and 2.6 times the measured."}, "notes": ["BoltzTraP2 interpolated the bands from 1331 irreducible k-points. The sums over the Fermi surface are at 300 K, without spin–orbit coupling. The plasma frequency is Drude's, unscreened. All electrons are taken to have one mean free path λ, which isn't calculated. Correlations that make electrons heavier are left out.", "These are the figures of the magnetic order that is given, and can change much with that order.", "The remaining notes are on the crystal's structure and ground state.", "r²SCAN puts the magnetic metals Cr, Fe and Co too low in energy beside many of their compounds, so one that has been made can seem unstable, most of all where that element is among its competing phases."], "caution": "The crystal's structure or ground state is in some doubt; see the notes after the results.", "values": {"plasma_frequency_eV": 4.02, "rms_fermi_velocity_1e5_m_per_s": 3.47, "resistivity_times_mean_free_path_1e-16_ohm_m2": 11.4, "lowest_plasma_frequency_eV": 3.73, "highest_plasma_frequency_eV": 4.48, "resistivity_times_mean_free_path_along_best_axis_1e-16_ohm_m2": 9.45, "resistivity_times_mean_free_path_along_worst_axis_1e-16_ohm_m2": 13.3, "spin_polarisation_of_current_percent": -18}, "structure": {"cell": {"a": 4.384, "b": 6.26, "c": 13.213}, "sites": [["Nb", "4g", 0, 0.238, 0], ["Nb", "8l", 0, 0.2546, 0.3302], ["Cr", "2b", 0, 0.5, 0.5], ["Cr", "4i", 0, 0, 0.1689], ["Cr", "4j", 0.5, 0, 0.3399], ["Al", "2c", 0.5, 0.5, 0]], "relaxed_in": "r²SCAN", "starting_structure": "a guess, made by putting other elements into a known structure and scaling its cell"}, "ground_state": {"method": "r²SCAN", "program": "dft", "energy_above_hull_meV_per_atom": 190, "magnetic_order": "ferromagnetic", "kind_of_order_is_decided_in_this_method": false}, "notes_on_the_results": {"notes": ["The plasma frequency is 4.48 eV along b, 3.82 along c and 3.73 along a, with a root mean square of 4.02.", "The resistivity times λ is 9.45 × 10⁻¹⁶ Ω m² along b, 12.3 along c and 13.3 along a, with a harmonic mean of 11.4.", "The mean plasma frequency is 2.57 eV for the majority spin and 3.10 eV for the minority spin, which add in squares. In these sums the two spins have 0.25 and 0.53 states per eV and atom, with root-mean-square velocities of 3.94 and 3.23 × 10⁵ m/s. With one relaxation time, the current's spin polarisation is 18%, in favour of the minority spin.", "The remaining notes are on the crystal's structure and ground state.", "The magnetic order is undecided, since the lowest states are too close to rank with confidence. DFT often gives a metal weak moments that the real one lacks, so this one's may not be real."]}, "run_times": {"this_property": ["r²SCAN single point with band energies, 9 runs (12 atoms, 480 k-points, spin-polarised): from 29 s (bands at 77 k-points) to 56 s (bands at 320 k-points) on 16 vCPUs (AMD EPYC), summing to 6.2 min.", "BoltzTraP2, band interpolation and Boltzmann transport, 4 runs (12 atoms): from 8 s (21 bands, 77 irreducible k-points) to 21 s (22 bands, 1,331 irreducible k-points) on 4 vCPUs (AMD EPYC), summing to 46 s.", "Together these used 1.7 vCPU-hours."]}}